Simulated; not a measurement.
{"formula": "Mg2CdSe3", "space_group": "Cc", "property": "refractive index and optical absorption", "method": {"name": "r²SCAN+rVV10 by independent particles, moved to HSE06's gap, without excitons, local fields, phonons or spin–orbit coupling", "program": "dft", "known_error": "In our tests on 54 crystals with direct gaps over 1.2 eV, it missed the refractive index measured below the gap by 3% on average, while Abbe numbers were about a quarter too high, and absorption near the edge was often only half the measured."}, "notes": ["The onsets share the error of HSE06's gap. In our tests on 150 semiconductors to which it gave 1 to 4 eV, HSE06 missed the measured gap by 0.3 eV on average, and was up to about 1 eV too narrow in ionic ones.", "The remaining notes are on the crystal's structure and ground state.", "The gap in r²SCAN+rVV10 is typically 20 to 30% too narrow, by our tests."], "caution": "Some of these results are doubtful; see the notes after them.", "structure": {"cell": {"a": 7.326, "b": 12.69, "c": 7.331, "beta": 109.49}, "sites": [["Mg", "4a", 0, 0.0829, 0], ["Mg", "4a", 0.002, 0.2487, 0.5], ["Cd", "4a", 0.0019, 0.4151, 0.001], ["Se", "4a", 0.3708, 0.0875, 0.1184], ["Se", "4a", 0.3732, 0.2551, 0.6288], ["Se", "4a", 0.3851, 0.4168, 0.1291]], "relaxed_in": "r²SCAN+rVV10", "starting_structure": "a calculated one from the Alexandria database"}, "values": {"refractive_index_at_long_wavelengths": 2.2, "electronic_permittivity": 4.86, "refractive_index_at_589_nm": 2.32, "birefringence_at_long_wavelengths": 0.005, "birefringence_at_589_nm": 0.007, "abbe_number": 12, "onset_of_direct_absorption_at_1_per_μm_eV": 2.92, "onset_above_band_gap_eV": 0.03, "onset_of_direct_absorption_at_10_per_μm_eV": 3.91, "direct_absorption_at_589_nm_per_μm": 0, "efficiency_of_an_ideal_solar_cell_0.5_μm_thick_by_direct_absorption_percent": 5.5}, "ground_state": {"method": "r²SCAN+rVV10", "program": "dft", "energy_above_hull_meV_per_atom": 17, "magnetic_order": "none"}, "notes_on_the_results": {"notes": ["Every transition is moved up by 0.43 eV, which makes the least direct gap 2.89 eV, as in HSE06. That is also its band gap.", "The transition across r²SCAN+rVV10's least direct gap, at Γ, is allowed: its Kane energy 2|p|²/m is 11 eV, as a mean over polarisations. That is summed over the 3 transitions within about 0.03 eV of the lowest.", "The polarisations' onsets lie close together: their spread, from where one reaches 1 per μm to where all do, is 0.03 eV.", "Up to 10 eV, the mean ε₂, smoothed, has peaks of 9.1 at 6.3 eV and 8.3 at 8.2 eV.", "Sunlight (AM1.5G) offers 2.5 mA/cm² above the band gap of 2.89 eV, of which a film 500 nm thick on a mirror, with no reflection at its front, absorbs 2.3. With only the radiative loss of a perfect absorber with that gap, a film's efficiency would be 5.5%.", "Spin–orbit coupling, which is left out, narrows the least direct gap by 0.13 eV, and may move the onsets by as much."]}, "run_times": {"this_property": ["HSE06 single point with band energies (12 atoms, 36 k-points, bands at 1 k-point): 2.0 min on 16 vCPUs (Intel Xeon).", "r²SCAN+rVV10 single point with independent-particle optics, 2 runs (12 atoms, 60 k-points): 69 s (1 k-point for the optics, 22 empty bands) and 23 min (58 empty bands) on 4 vCPUs (Intel Xeon).", "Together these used 2.1 vCPU-hours."]}}